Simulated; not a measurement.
{"formula": "Rh2PdPt3", "space_group": "P4/mmm", "property": "altermagnetism and spin splitting", "method": {"name": "r²SCAN", "program": "dft", "known_error": "Its classing of a given order agreed with a second analysis for all 137 antiferromagnets in our tests, so it is as sure as the calculated order and structure."}, "notes": ["The values leave out spin–orbit coupling.", "The remaining notes are on the crystal's structure and ground state.", "The magnetic orders were compared without spin–orbit coupling, which is strong on Rh, and can change which is lowest.", "r²SCAN can give a metal moments that are too large, or that the real one lacks, and can choose the wrong order."], "caution": "The crystal's structure or ground state is in some doubt; see the notes after the results.", "values": {"is_altermagnet": false, "largest_spin_moment_within_a_sphere_μB": 0.72}, "structure": {"cell": {"a": 2.744, "c": 11.75}, "sites": [["Rh", "2g", 0, 0, 0.3352], ["Pd", "1a", 0, 0, 0], ["Pt", "1d", 0.5, 0.5, 0.5], ["Pt", "2h", 0.5, 0.5, 0.1719]], "relaxed_in": "r²SCAN", "starting_structure": "a calculated one from the Alexandria database"}, "ground_state": {"method": "r²SCAN", "program": "dft", "energy_above_hull_meV_per_atom": 2, "magnetic_order": "antiferromagnetic", "kind_of_order_is_decided_in_this_method": false}, "notes_on_the_results": {"notes": ["In the calculated order, spins are parallel out to 2.74 Å, and opposed in 1/5 of the Rh–Rh pairs at 3.88 Å and in all at 4.75 Å. The real crystal's pattern can be another.", "It isn't an altermagnet, since an inversion takes one spin's atoms to the other's, which makes the two spins' bands the same at every k-point. None of the orders that were searched is one.", "The remaining notes are on the crystal's structure and ground state.", "The magnetic order is undecided, since the lowest states are too close to rank with confidence."]}}